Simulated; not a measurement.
{"formula": "HgCd4Te5", "space_group": "R3m", "property": "lattice thermal conductivity", "of": {"temperature_K": 600}, "method": {"name": "the phonons' Boltzmann equation with three-phonon, four-phonon and isotope scattering, and wave-like tunnelling between branches, on forces from r²SCAN+rVV10", "program": "The DFT code, phono3py 4.13 and FourPhonon 1.3, with our own scripts for the force constants", "known_error": "In our tests near 300 K, some in PBEsol, crystals that were too anharmonic for this method or had imaginary modes came out at 0.3 to 4 times the measured value."}, "notes": ["Hg and Cd are ordered here on sites with like surroundings, over which a real sample may mix them at random. The conductivity is the ordered model's. Scattering by disorder is left out, so the disordered alloy's may be several times lower, above all where it mixes unlike masses.", "An element's sites are numbered in the order in which the structure lists them.", "Wavevectors q are in the reciprocal axes of the conventional cell.", "The values leave out spin–orbit coupling.", "The remaining notes are on the crystal's structure and ground state.", "The ground state's two gaps alone don't show whether spin–orbit coupling has inverted the bands.", "Without spin–orbit coupling, a narrow gap in r²SCAN+rVV10 of a compound of Sb, Te, Hg or Tl can be too wide as well as too narrow.", "With spin–orbit coupling a gap in r²SCAN+rVV10 is usually too narrow, unless the bands are inverted, so it needn't be nearer the real one than the gap without."], "caution": "Some of these results are doubtful; see the notes after them.", "structure": {"cell": {"a": 4.61, "c": 56.435}, "sites": [["Hg", "3a", 0, 0, 0], ["Cd", "3a", 0, 0, 0.2], ["Cd", "3a", 0, 0, 0.3999], ["Cd", "3a", 0, 0, 0.5999], ["Cd", "3a", 0, 0, 0.8], ["Te", "3a", 0, 0, 0.0501], ["Te", "3a", 0, 0, 0.25], ["Te", "3a", 0, 0, 0.45], ["Te", "3a", 0, 0, 0.6499], ["Te", "3a", 0, 0, 0.85]], "relaxed_in": "r²SCAN+rVV10", "starting_structure": "a calculated one from the Alexandria database"}, "values": {"conductivity_W_per_m_K": null}, "ground_state": {"method": "r²SCAN+rVV10", "program": "dft", "energy_above_hull_meV_per_atom": 2, "magnetic_order": "none"}, "notes_on_the_results": {"notes": ["The conductivity isn't settled, since in displacements as large as thermal motion's at 600 K the cubic forces are 35.3% of the harmonic ones, and we trust force constants of the lattice at rest only up to 30%. The fitted force constants give no imaginary phonon.", "Its phonons' widths are on average 12.2% of their frequencies, where we trust this perturbation theory only up to 8%. Without four-phonon scattering, whose calculated rates are unsure once they are so high, the mean width would be 5.3%. The solution itself came to 0.59 W/(m K), as a mean over directions. That and the figures below may be far off, and count as no values. In our tests, crystals that were too anharmonic mostly came out at 0.4 to 0.9 times their measured conductivities, but CuI at 4 times. The force constants were fitted to the forces in 142 randomly displaced supercells, with Born charges found by perturbation theory with r²SCAN.", "By direction, the solution came to 0.62 W/(m K) in the plane of a and b, and 0.51 along c.", "The heat capacity is 1.19 MJ/(m³ K). In displacements as large as classical thermal motion's, the cubic forces are 35% of the harmonic ones. The strongest bonds set that figure, which says little of a loosely held atom. Over all the modes, most of which carry little heat, the phonons' widths are on average 12.2% of their frequencies, and would be 5.3% without four-phonon scattering. Four-phonon collisions make 47% of the scattering of those that carry the heat.", "Half of the heat is carried by phonons below 32 cm⁻¹, and nine tenths below 76, in a spectrum that reaches 163. Half is carried by free paths of over 8.5 nm, in modes that hold 1.3% of the heat capacity. Half is carried by phonons that are faster than 1.5 km/s, and half by those that live longer than 4.8 ps. These medians follow whichever modes still carry the heat, so more scattering can raise them.", "By frequency, in steps of 10 cm⁻¹ from zero, the shares of the heat are 15, 20, 12, 20, 9, 6, 5, 4 and 4%, with 5% above 90. By branch, counted from the lowest at each wavevector, the first 6 carry 14, 18, 3, 3, 5 and 4%, and the other 24 together 53%.", "These are the 8 modes with the largest shares of the heat on this mesh of 867 wavevectors, each with its number of equivalent wavevectors, its frequency, speed and lifetime, and their joint share: branch 1 at q = (1/17, 0, 0), ×6, 6 cm⁻¹, 1.5 km/s, 77 ps, 5.0%; branch 2 at q = (1/17, 0, 0), ×6, 7 cm⁻¹, 1.5 km/s, 68 ps, 4.6%; branch 2 at q = (0, 1/17, 1), ×6, 14 cm⁻¹, 1.8 km/s, 33 ps, 3.4%; branch 7 at q = (0, 0, 1), a wave that triples the cell, ×2, 20 cm⁻¹, 3.2 km/s, 16 ps, 2.5%; branch 2 at q = (1/17, 1/17, 1), ×12, 15 cm⁻¹, 1.3 km/s, 22 ps, 1.8%; branch 1 at q = (0, 0, 1), a wave that triples the cell, ×2, 8 cm⁻¹, 1.2 km/s, 82 ps, 1.7%; branch 2 at q = (0, 0, 1), a wave that triples the cell, ×2, 8 cm⁻¹, 1.2 km/s, 82 ps, 1.7%; branch 1 at q = (0, 1/17, 1), ×6, 8 cm⁻¹, 1.0 km/s, 47 ps, 1.5%. The modes nearest Γ also stand for the longer waves that the mesh misses, so their shares, and those of the lowest frequencies, depend on the mesh. The four-phonon rates are sampled at random, so the lifetime and share of a mode that is scattered mostly that way can be far off.", "It would be 128% higher without four-phonon scattering, the same with one isotope of each element, and 1% lower by relaxation times, which treat every collision as resisting the flow. The rise without four-phonon scattering is more than those collisions' share suggests, partly since it rests on modes with little other scattering, which are sampled coarsely. Tunnelling between modes gives 24% of it, or 0.14 W/(m K), which is left out of the shares of the heat above. Our own correction for the longest sound waves, which phono3py's mesh samples poorly, gives 9% of the conductivity. In grains of 100 nm, whose walls scatter every phonon, it is 0.51 W/(m K), or 86% as much. Of the heat in those grains, tunnelling aside, half is carried below 34 cm⁻¹ and nine tenths below 81, and the lowest three branches carry 26%. With the bulk crystal's tunnelling, the conductivity within such a grain is 0.56 W/(m K) along a, 0.56 along b and 0.41 along c. Tunnelling isn't calculated again for the mean values without four-phonon scattering, with one isotope of each element and in grains, but is held at 0.14 W/(m K).", "By the fitted force constants, the lowest optical mode at Γ is 17 cm⁻¹, moving the atoms mostly perpendicular to c, with 49% of its kinetic energy on Hg, 36% on Te (21% on Te4) and 15% on Cd; and the lowest mode of the waves that double the cell, at q = (0, 0, 3/2), is 11 cm⁻¹, moving the atoms mostly perpendicular to c, with 42% of its kinetic energy on Te (21% on Te4), 39% on Hg and 19% on Cd. Under 40 cm⁻¹ the fit can be off by tens of cm⁻¹, and can hide a weak instability.", "At 600 K its phonons are strongly damped. Heat then also shifts their frequencies, which is left out, and can change the value by a third or more.", "A separate calculation of its harmonic spectrum, by frozen waves, found no imaginary mode at its own wavevectors."]}, "run_times": {"this_property": ["Drawing of randomly displaced supercells: 2 s on 4 vCPUs (AMD EPYC).", "r²SCAN+rVV10 single point, 142 runs: from 13 s (30 atoms, 4 k-points) to 3.4 min (50 atoms, 20 k-points) on 4 vCPUs, summing to 1.8 h.", "r²SCAN+rVV10 single point, 4 runs (4 k-points): from 10 s (40 atoms) to 15 s (50 atoms) on 16 vCPUs (AMD EPYC), summing to 51 s.", "r²SCAN DFPT permittivity and Born charges with their ground state (10 atoms, 128 k-points, further k-points of its own for the field's response): 1.7 min on 16 vCPUs (AMD EPYC).", "phono3py and FourPhonon, phonon Boltzmann transport with three-phonon scattering and randomly sampled four-phonon processes, after a fit of force constants to given forces (10 atoms, 867 three-phonon q-points): 3.4 min on 16 vCPUs (AMD EPYC).", "Together these used 8.6 vCPU-hours."]}}